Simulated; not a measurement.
{"material": "amorphous SiO₂/largely crystalline HfO₂ with an oxide layer of 50% Al and 50% Na", "family": "dipole layers between amorphous silica and largely crystalline hafnia", "design": {"dopant": "Na", "codopant": "Al", "share": 50}, "added_cations_1e14_per_cm2": {"Al": 3.63, "Na": 3.63}, "method": "Learned potentials made this structure. NEP89 quenched the two films, and PET-MAD relaxed them, and then, with every mass set to 25 u, melted the middle of the stack at 5000 K, held it at 3200 K for 4.5 ps, cooled it to 1400 K in 9 ps and then to 100 K, and relaxed it. r²SCAN at 500 eV (PAW, Γ point, dipole correction) then relaxed it for up to 12 steps, towards 0.12 eV/Å. Atoms tagged 0 stayed where the potentials put them, and those tagged 2 moved as one body. The undoped stacks' and crystalline oxides' values were calculated beforehand in the DFT code, with the same PAW files. A threshold shift is the vacuum step of a blank, which is the same stack with a layer of HfO₂, less this stack's.", "check_against_measurements": "This method missed its check: for six elements, differences between mean shifts were 0.32 V off, where 0.25 was allowed and predicting no change gives 0.44. That supports a large change's direction, and not its size. The other quantities are unchecked. Measured with Al alone, in other stacks: +40 mV for each 10¹⁴/cm² (Suarez-Segovia et al., IEEE Electron Device Letters), and +0.12 V for 0.56 nm of its oxide (Zheng et al., IEEE Transactions on Electron Devices, 2022). No measured shift was compared for Na.", "limits": "There is no silicon channel, gate metal or fixed charge, and the layer was put at the interface by hand. The potentials have no explicit long-range electrostatics. PET-MAD's energies favour large dipoles more than r²SCAN's do, so it probably exaggerates differences between layers. The slab's free faces can set its gap. The melt's height is fixed by an assumed volume for each oxide, which the added thickness mostly repeats.", "note": "This is one small glass. Its step scatters from glass to glass by 0.6 to 1.2 V, depending on the layer, so only the mean of many is a prediction. A state's shares are as the DFT code divides it among the atoms, and another division would give other shares.", "zero_of_the_shifts": "The blank only adds HfO₂ to HfO₂, which should shift nothing, yet its vacuum step lies 0.26 ± 0.05 V from that of the stack with no layer, for an unknown cause. So the zero of these shifts is unsure by about that much, and those from the blank were mostly more negative than the measured ones.", "threshold_shift_of_all_cells_V": {"mean": -0.811, "standard_error": 0.077, "cells": 125, "mean_from_the_stack_with_no_layer": -0.545}, "r2SCAN": {"vacuum_step_hafnia_less_silica_eV": 1.153, "slab_gap_eV": 2.809, "highest_filled_state_shares": {"Si": 0.01, "O": 0.95, "Hf": 0.04, "Na": 0.0, "Al": 0.01}, "lowest_empty_state_shares": {"Si": 0.37, "O": 0.61, "Hf": 0.0, "Na": 0.02, "Al": 0.0}, "threshold_shift_V": -1.774, "largest_force_left_eV_per_angstrom": 0.08, "dopants": {"Al": {"effective_coordination_number": 4.35, "oxygen_bond_angstrom": 1.819, "share_of_its_oxygens_on_Si": 0.43, "share_of_its_oxygens_on_Hf": 0.57}, "Na": {"effective_coordination_number": 4.32, "oxygen_bond_angstrom": 2.472, "share_of_its_oxygens_on_Si": 0.65, "share_of_its_oxygens_on_Hf": 0.45}}, "Si_O_Si_bridges": 43, "oxygens_on_one_Si": 10, "O_O_bonds": 0}, "structure_from_the_learned_potentials": {"cell_angstrom": [10.5, 10.5, 29.0], "elements": "Si O O Si Si O O O O Si O O O Si O Si O Si O O O O Si O Si Si Si Si O O Si O O O Si Si Si Si O O O O Si O O O Si O O O O O O O O Si O O O O O O O O O Si O Si O Si O Si O O O Hf O O Hf O Hf Hf Hf O O Hf Hf O Hf O O O Hf O Hf O O O O O Hf Hf O O Hf O Hf O O O O O O Hf Hf O O Hf O O O O O Hf O Hf O O O Hf O Hf O O O Hf Hf O O Hf O O O O Na O Al O Na O Al O O Al O Al Na Na O O", "tags": "0111101011101010110111000111001100110100100001010011111111011110001000012122112121212112222112111121222122111121111221221211222222122112121121211111111111111111", "positions_angstrom": [[6.169, 8.598, 8.764], [0.837, 0.081, 11.644], [9.699, 3.154, 10.005], [9.914, 10.028, 11.118], [8.773, 5.319, 13.737], [3.147, 6.063, 7.005], [3.182, 5.394, 11.205], [7.966, 6.501, 6.261], [5.382, 8.155, 10.103], [8.172, 7.984, 12.365], [10.039, 5.346, 14.702], [3.481, 0.656, 8.424], [7.413, 4.744, 14.351], [1.668, 5.991, 7.695], [6.6, 8.347, 12.47], [1.436, 3.488, 6.396], [2.338, 6.265, 13.83], [1.344, 1.353, 12.586], [7.749, 8.847, 8.955], [10.414, 2.727, 15.555], [4.927, 1.119, 10.454], [1.652, 7.488, 11.61], [9.06, 3.06, 6.741], [9.16, 4.525, 7.386], [2.323, 1.757, 8.612], [10.21, 3.854, 11.392], [4.499, 4.944, 12.045], [1.82, 6.108, 10.743], [2.502, 4.258, 5.383], [5.231, 5.897, 5.605], [8.904, 7.923, 9.593], [9.078, 4.487, 12.347], [0.892, 1.212, 9.134], [1.892, 6.64, 9.175], [5.43, 7.6, 11.632], [0.579, 1.246, 15.657], [6.396, 6.218, 6.749], [2.574, 7.599, 13.004], [6.425, 4.864, 7.686], [9.197, 1.808, 7.775], [8.591, 6.97, 13.522], [5.918, 7.503, 7.604], [6.14, 3.351, 7.109], [2.119, 2.193, 7.06], [5.834, 2.175, 8.178], [2.926, 2.721, 9.784], [3.899, 4.96, 6.032], [2.267, 8.879, 13.929], [10.445, 3.09, 5.801], [4.702, 3.563, 6.36], [9.802, 0.268, 16.099], [2.918, 1.572, 12.187], [0.607, 5.103, 10.893], [0.568, 2.716, 12.162], [5.67, 5.989, 11.609], [3.874, 2.22, 11.052], [4.79, 3.433, 11.56], [9.133, 0.674, 10.276], [7.493, 2.953, 6.226], [4.038, 7.919, 12.333], [8.397, 7.228, 10.95], [10.195, 8.858, 9.981], [1.044, 0.957, 14.082], [9.209, 6.753, 8.592], [0.376, 6.528, 6.774], [5.028, 0.92, 8.843], [9.034, 9.374, 12.31], [9.854, 1.72, 9.257], [5.696, 10.062, 8.343], [9.309, 6.097, 7.144], [1.32, 4.409, 7.755], [3.156, 8.88, 15.367], [7.39, 10.178, 21.8], [5.865, 8.844, 20.067], [2.136, 2.443, 23.565], [5.64, 3.814, 22.09], [7.342, 5.988, 17.903], [7.256, 8.815, 17.832], [3.892, 6.398, 23.193], [2.186, 1.048, 19.778], [2.14, 3.813, 22.092], [4.559, 1.473, 16.233], [9.139, 9.064, 22.093], [5.605, 3.631, 19.915], [5.642, 5.253, 23.616], [7.326, 2.329, 19.493], [0.112, 7.518, 19.468], [7.388, 7.652, 21.608], [0.392, 6.4, 23.193], [0.387, 7.652, 21.608], [9.14, 7.694, 23.566], [4.066, 8.622, 18.184], [2.261, 10.003, 18.154], [5.641, 0.003, 23.615], [5.577, 4.832, 18.138], [10.074, 8.066, 17.625], [9.1, 3.502, 19.899], [0.84, 2.858, 18.148], [2.137, 7.693, 23.568], [6.276, 0.816, 16.995], [2.139, 9.064, 22.094], [7.391, 6.399, 23.192], [3.884, 7.652, 21.609], [8.716, 1.005, 18.955], [0.39, 1.15, 23.19], [0.39, 10.177, 21.802], [0.244, 1.747, 19.54], [2.084, 4.843, 16.098], [10.285, 5.011, 17.481], [4.478, 4.899, 13.666], [0.386, 2.401, 21.606], [5.557, 6.35, 19.618], [1.669, 6.237, 19.379], [1.908, 4.596, 18.239], [5.623, 9.975, 18.44], [9.14, 0.002, 23.616], [3.883, 2.401, 21.607], [7.344, 7.413, 19.458], [0.391, 4.928, 21.803], [2.14, 0.002, 23.617], [2.491, 3.695, 19.967], [5.637, 2.444, 23.561], [2.057, 8.695, 19.854], [3.646, 7.188, 19.493], [2.142, 5.251, 23.618], [3.89, 1.15, 23.191], [9.137, 2.444, 23.562], [3.89, 4.928, 21.802], [5.637, 7.694, 23.564], [9.14, 3.815, 22.09], [5.732, 1.05, 19.739], [7.39, 1.151, 23.189], [3.889, 10.177, 21.803], [0.353, 10.4, 18.629], [4.235, 3.081, 17.683], [5.639, 9.065, 22.092], [3.878, 2.161, 19.517], [7.385, 2.404, 21.605], [3.697, 5.663, 18.152], [9.135, 9.817, 17.773], [9.141, 5.253, 23.616], [9.018, 8.823, 19.943], [7.391, 4.93, 21.8], [2.003, 8.829, 16.504], [0.325, 7.52, 15.531], [5.575, 2.569, 14.955], [0.332, 4.375, 15.892], [1.93, 1.035, 16.521], [6.257, 7.305, 16.065], [3.935, 0.608, 18.07], [5.796, 4.252, 14.734], [5.113, 5.187, 16.053], [9.094, 6.199, 19.671], [3.459, 5.762, 15.212], [7.432, 3.559, 17.901], [8.777, 4.838, 18.461], [2.141, 9.119, 9.954], [7.955, 2.15, 15.986], [3.999, 7.484, 15.404], [4.138, 10.161, 15.415]]}, "structure_after_r2SCAN": {"cell_angstrom": [10.5, 10.5, 29.0], "elements": "Si O O Si Si O O O O Si O O O Si O Si O Si O O O O Si O Si Si Si Si O O Si O O O Si Si Si Si O O O O Si O O O Si O O O O O O O O Si O O O O O O O O O Si O Si O Si O Si O O O Hf O O Hf O Hf Hf Hf O O Hf Hf O Hf O O O Hf O Hf O O O O O Hf Hf O O Hf O Hf O O O O O O Hf Hf O O Hf O O O O O Hf O Hf O O O Hf O Hf O O O Hf Hf O O Hf O O O O Na O Al O Na O Al O O Al O Al Na Na O O", "tags": "0111101011101010110111000111001100110100100001010011111111011110001000012122112121212112222112111121222122111121111221221211222222122112121121211111111111111111", "positions_angstrom": [[6.169, 8.598, 8.764], [0.798, 0.076, 11.657], [9.676, 3.152, 9.992], [9.884, 10.019, 11.121], [8.838, 5.311, 13.761], [3.147, 6.063, 7.005], [3.142, 5.378, 11.219], [7.966, 6.501, 6.261], [5.376, 8.177, 10.09], [8.14, 7.957, 12.366], [10.121, 5.372, 14.694], [3.481, 0.656, 8.424], [7.501, 4.693, 14.373], [1.668, 5.991, 7.695], [6.566, 8.309, 12.478], [1.436, 3.488, 6.396], [2.372, 6.301, 13.84], [1.342, 1.354, 12.577], [7.749, 8.847, 8.955], [10.531, 2.823, 15.53], [4.942, 1.136, 10.445], [1.595, 7.475, 11.635], [9.06, 3.06, 6.741], [9.16, 4.525, 7.386], [2.323, 1.757, 8.612], [10.213, 3.856, 11.374], [4.482, 4.964, 12.042], [1.796, 6.116, 10.753], [2.502, 4.258, 5.383], [5.231, 5.897, 5.605], [8.897, 7.916, 9.604], [9.109, 4.483, 12.352], [0.892, 1.212, 9.134], [1.892, 6.64, 9.175], [5.401, 7.599, 11.61], [0.678, 1.341, 15.664], [6.396, 6.218, 6.749], [2.56, 7.63, 13.01], [6.425, 4.864, 7.686], [9.197, 1.808, 7.775], [8.591, 6.941, 13.497], [5.918, 7.503, 7.604], [6.14, 3.351, 7.109], [2.119, 2.193, 7.06], [5.834, 2.175, 8.178], [2.949, 2.734, 9.755], [3.899, 4.96, 6.032], [2.287, 8.946, 13.884], [10.445, 3.09, 5.801], [4.702, 3.563, 6.36], [9.914, 0.385, 16.124], [2.909, 1.524, 12.126], [0.585, 5.101, 10.83], [0.596, 2.717, 12.107], [5.633, 5.993, 11.521], [3.877, 2.226, 11.044], [4.764, 3.442, 11.577], [9.125, 0.662, 10.252], [7.493, 2.953, 6.226], [3.98, 7.946, 12.23], [8.354, 7.215, 10.937], [10.185, 8.846, 9.991], [1.079, 0.995, 14.077], [9.209, 6.753, 8.592], [0.376, 6.528, 6.774], [5.028, 0.92, 8.843], [8.978, 9.363, 12.288], [9.854, 1.72, 9.257], [5.696, 10.062, 8.343], [9.309, 6.097, 7.144], [1.32, 4.409, 7.755], [3.218, 8.999, 15.307], [7.539, 10.358, 21.795], [5.974, 8.996, 20.054], [2.285, 2.622, 23.561], [5.789, 3.994, 22.086], [7.468, 6.154, 17.899], [7.401, 8.967, 17.846], [4.041, 6.578, 23.188], [2.322, 1.219, 19.764], [2.289, 3.992, 22.088], [4.581, 1.576, 16.208], [9.288, 9.244, 22.088], [5.75, 3.798, 19.898], [5.792, 5.432, 23.612], [7.483, 2.512, 19.51], [0.255, 7.648, 19.506], [7.537, 7.832, 21.604], [0.541, 6.579, 23.188], [0.536, 7.831, 21.604], [9.289, 7.874, 23.561], [4.239, 8.75, 18.119], [2.376, 10.137, 18.135], [5.79, 0.182, 23.611], [5.707, 4.982, 18.149], [10.268, 8.236, 17.671], [9.251, 3.689, 19.877], [0.981, 3.031, 18.094], [2.286, 7.872, 23.563], [6.323, 0.898, 16.878], [2.288, 9.243, 22.09], [7.54, 6.579, 23.187], [4.034, 7.831, 21.605], [8.836, 1.183, 18.93], [0.539, 1.33, 23.186], [0.539, 10.357, 21.798], [0.406, 1.949, 19.524], [2.192, 4.969, 16.096], [10.412, 5.197, 17.465], [4.534, 4.997, 13.652], [0.535, 2.581, 21.602], [5.696, 6.498, 19.614], [1.825, 6.398, 19.398], [2.063, 4.769, 18.256], [5.76, 10.138, 18.422], [9.289, 0.182, 23.612], [4.032, 2.581, 21.602], [7.471, 7.574, 19.47], [0.54, 5.108, 21.798], [2.29, 0.181, 23.612], [2.622, 3.851, 19.953], [5.786, 2.624, 23.557], [2.216, 8.863, 19.83], [3.807, 7.372, 19.486], [2.292, 5.431, 23.613], [4.039, 1.33, 23.186], [9.286, 2.624, 23.557], [4.039, 5.107, 21.798], [5.786, 7.873, 23.56], [9.289, 3.995, 22.086], [5.894, 1.225, 19.686], [7.54, 1.33, 23.184], [4.038, 10.357, 21.798], [0.497, 10.603, 18.632], [4.354, 3.223, 17.682], [5.788, 9.245, 22.087], [4.02, 2.307, 19.517], [7.534, 2.583, 21.601], [3.837, 5.839, 18.136], [9.279, 9.956, 17.832], [9.29, 5.432, 23.612], [9.168, 8.998, 19.933], [7.54, 5.11, 21.796], [2.113, 8.951, 16.483], [0.484, 7.449, 15.717], [5.51, 2.682, 14.892], [0.447, 4.453, 15.927], [2.069, 1.169, 16.476], [6.238, 7.524, 16.193], [4.05, 0.738, 18.08], [5.847, 4.344, 14.739], [5.211, 5.333, 16.028], [9.219, 6.359, 19.672], [3.552, 5.87, 15.212], [7.568, 3.717, 17.884], [8.904, 5.011, 18.45], [2.215, 9.188, 10.195], [8.041, 2.244, 15.99], [4.067, 7.604, 15.306], [4.177, 10.289, 15.303]]}, "run_times": ["melt and quench of 2 cells with the learned potential PET-MAD, 64 runs (160 atoms): 2,497 to 6,176 s each on 4 vCPUs (AMD EPYC, Intel Xeon).", "r²SCAN relaxation, 125 runs (160 atoms): 102 to 936 s each on 16 vCPUs (AMD EPYC, Intel Xeon).", "HSE06 single point, 4 runs (160 atoms): 386 to 855 s each on 16 vCPUs (AMD EPYC, Intel Xeon)."]}